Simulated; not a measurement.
{"formula": "K3AcAs2S8", "space_group": "C2/c", "property": "electric field gradients and quadrupole couplings", "method": {"name": "r²SCAN+rVV10", "program": "dft", "known_error": "In our tests on 74 crystals, 83 quadrupole couplings of various elements lay typically 10% from the measured ones, and within 25% four times in five, though small ones can be far off."}, "notes": ["The gradients are for atoms at rest. Vzz is the tensor's principal value of largest size. A coupling is the size of eQVzz/h, for the isotope's tabulated quadrupole moment Q (Stone, IAEA, INDC(NDS)-0833, 2021). A site's number counts its element's sites in the structure's order.", "We haven't compared a gradient at Ac with measurement, so the known error doesn't cover it.", "The values leave out spin–orbit coupling.", "The remaining notes are on the crystal's structure and ground state.", "The gap in r²SCAN+rVV10 is typically 20 to 30% too narrow, by our tests."], "structure": {"cell": {"a": 10.535, "b": 18.921, "c": 8.808, "beta": 115.53}, "sites": [["K", "4a", 0, 0, 0], ["K", "4e", 0, 0.2383, 0.25], ["K", "4e", 0, 0.4992, 0.25], ["Ac", "4e", 0, 0.7422, 0.25], ["As", "8f", 0.2189, 0.3814, 0.1136], ["S", "8f", 0.0072, 0.3633, 0.4991], ["S", "8f", 0.1919, 0.1725, 0.6437], ["S", "8f", 0.2011, 0.1654, 0.0567], ["S", "8f", 0.2429, 0.0079, 0.8658]], "relaxed_in": "r²SCAN+rVV10", "starting_structure": "a guess, made by putting other elements into another crystal's structure, and relaxing or resizing it with learned potentials"}, "values": {"sites": {"K1": {"Vzz_1e21_V_per_m2": 2.61, "asymmetry": 0.56, "isotope": "39K", "quadrupole_coupling_size_MHz": 3.81, "highest_NQR_line_MHz": 2.0}, "K2": {"Vzz_1e21_V_per_m2": 0.21, "asymmetry": 0.13, "isotope": "39K", "quadrupole_coupling_size_MHz": 0.304, "highest_NQR_line_MHz": 0.153}, "K3": {"Vzz_1e21_V_per_m2": 1.24, "asymmetry": 0.28, "isotope": "39K", "quadrupole_coupling_size_MHz": 1.81, "highest_NQR_line_MHz": 0.917}, "Ac": {"Vzz_1e21_V_per_m2": -11.6, "asymmetry": 0.08}, "As": {"Vzz_1e21_V_per_m2": -4.75, "asymmetry": 0.36, "Vzz_axis": "at 13° to its shortest bond (to S)", "isotope": "75As", "quadrupole_coupling_size_MHz": 35.8, "highest_NQR_line_MHz": 18.3}, "S1": {"Vzz_1e21_V_per_m2": 20.9, "asymmetry": 0.05, "isotope": "33S", "quadrupole_coupling_size_MHz": 35.0, "highest_NQR_line_MHz": 17.5}, "S2": {"Vzz_1e21_V_per_m2": 20.9, "asymmetry": 0.09, "isotope": "33S", "quadrupole_coupling_size_MHz": 35.1, "highest_NQR_line_MHz": 17.6}, "S3": {"Vzz_1e21_V_per_m2": 20.0, "asymmetry": 0.16, "isotope": "33S", "quadrupole_coupling_size_MHz": 33.5, "highest_NQR_line_MHz": 16.8}, "S4": {"Vzz_1e21_V_per_m2": 23.4, "asymmetry": 0.03, "isotope": "33S", "quadrupole_coupling_size_MHz": 39.3, "highest_NQR_line_MHz": 19.6}}}, "ground_state": {"method": "r²SCAN+rVV10", "program": "dft", "energy_above_hull_meV_per_atom": 0, "magnetic_order": "none"}, "notes_on_the_results": {"notes": ["By Löwdin's projections, As's p orbital along the axis of Vzz holds 0.92 electrons, and the two across it 0.91 each on average. These counts move charge from anions to cations, so they compare only between sites with like neighbours, and to about 0.03 electron. In our tests an imbalance of under 0.2 electron followed the gradient poorly."]}, "run_times": {"this_property": ["r²SCAN+rVV10 single point with electric field gradients (28 atoms, 48 k-points): 17 s on 16 vCPUs (AMD EPYC).", "r²SCAN+rVV10 single point (28 atoms, 48 k-points): 24 s on 16 vCPUs (AMD EPYC).", "Together these used 11 vCPU-minutes."]}}